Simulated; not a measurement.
{"formula": "C13H10BrF3N2O2", "space_group": "P-1", "property": "band gap", "method": {"name": "HSE06, without phonons or spin–orbit coupling, but for the values that name the coupling", "program": "dft", "known_error": ""}, "notes": ["Coordinates of k are in the reciprocal axes of the conventional cell."], "caution": "The crystal's structure or ground state is in some doubt; see the notes after the results.", "values": {"band_gap_eV": 3.5, "gap_type": "indirect, but nearly direct", "valence_top_at": "zone-boundary point k = (0.5, 0.5, 0.5)", "conduction_bottom_at": "zone-boundary point k = (0.5, 0.5, 0)", "least_direct_gap_eV": 3.52, "least_direct_gap_at": "zone-boundary point k = (0.5, 0.5, 0)", "band_gap_with_spin_orbit_eV": 3.5}, "structure": {"cell": {"a": 7.972, "b": 7.847, "c": 11.791, "alpha": 89.35, "beta": 75.73, "gamma": 63.63}, "sites": [["C", "2i", 0.006, 0.263, 0.4802], ["C", "2i", 0.0674, 0.8916, 0.3413], ["C", "2i", 0.0984, 0.465, 0.2162], ["C", "2i", 0.1295, 0.7666, 0.4242], ["C", "2i", 0.1181, 0.363, 0.3237], ["C", "2i", 0.2021, 0.9101, 0.2489], ["C", "2i", 0.2187, 0.7528, 0.9384], ["C", "2i", 0.2481, 0.8229, 0.8193], ["C", "2i", 0.2771, 0.2483, 0.3648], ["C", "2i", 0.3283, 0.6658, 0.4153], ["C", "2i", 0.399, 0.8042, 0.2403], ["C", "2i", 0.4647, 0.6838, 0.3238], ["C", "2i", 0.4868, 0.1815, 0.3271], ["H", "2i", 0.0861, 0.0264, 0.652], ["H", "2i", 0.0637, 0.8037, 0.9795], ["H", "2i", 0.155, 1.0062, 0.1841], ["H", "2i", 0.1772, 0.9791, 0.8241], ["H", "2i", 0.1983, 0.7654, 0.7577], ["H", "2i", 0.2814, 0.1004, 0.516], ["H", "2i", 0.2789, 0.8052, 0.9953], ["H", "2i", 0.2891, 0.5968, 0.9312], ["H", "2i", 0.3732, 0.5712, 0.4811], ["H", "2i", 0.3815, 0.3951, 0.6825], ["O", "2i", 0.4046, 0.9227, 0.6168], ["O", "2i", 0.4556, 0.7562, 0.7723], ["N", "2i", 0.0471, 0.6293, 0.6051], ["N", "2i", 0.2002, 0.1881, 0.4649], ["Br", "2i", 0.4201, 0.1776, 0.8915], ["F", "2i", 0.0654, 0.3674, 0.7581], ["F", "2i", 0.0802, 0.3608, 0.1328], ["F", "2i", 0.2453, 0.5025, 0.1661]], "relaxed_in": "r²SCAN+rVV10", "starting_structure": "a measured one from the Crystallography Open Database"}, "ground_state": {"method": "r²SCAN+rVV10", "program": "dft", "energy_above_hull_meV_per_atom": 284, "band_gap_eV": 2.81, "magnetic_order": "none"}, "notes_on_the_results": {"notes": ["At their nearest, the two edges' k-points lie 0.28 Å⁻¹ apart.", "Spin–orbit coupling doesn't change the gap in r²SCAN on this structure, and so is taken not to change HSE06's.", "The remaining notes are on the crystal's structure and ground state.", "The crystal's relaxation moved far from the starting structure.", "Its volume ends 9% smaller than in the measured structure from which it began. The calculation leaves out thermal and zero-point expansion."]}, "run_times": {"this_property": ["HSE06 single point with band energies (62 atoms, 18 k-points, bands at 6 k-points): 51 s on 32 vCPUs (Intel Xeon).", "r²SCAN single point, 2 runs (62 atoms): 9 s (18 k-points) and 30 s (75 k-points) on 16 vCPUs (Intel Xeon).", "r²SCAN single point with band energies, 2 runs (62 atoms, 18 k-points): 23 s (bands at 30 k-points) and 54 s (bands at 96 k-points) on 16 vCPUs (Intel Xeon).", "r²SCAN+SOC single point with band energies (62 atoms, 18 k-points, with a search for the band edges over many further k-points): 40 s on 16 vCPUs (Intel Xeon).", "Together these used 69 vCPU-minutes.", "Of these, the runs added for a study of the band edges with spin–orbit coupling (methods run: r²SCAN, r²SCAN+SOC) used 42 vCPU-minutes.", "A calculation may also rest on runs that weren't added for it."]}}